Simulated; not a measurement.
{"formula": "CsAmTe2", "space_group": "R-3m", "property": "magnetic ground state among collinear orders", "method": {"name": "r²SCAN+rVV10", "program": "dft", "known_error": "On compounds of Ce, Yb and the actinides in our tests, it told rightly whether a magnet has a net moment or is an antiferromagnet in 29 of 41, and gave moments to 30 of 43 that have no magnetic order."}, "notes": ["The moments are spins alone, and a site's is that within a sphere whose radius is about 0.4 of its atom's shortest bond.", "The values with spin–orbit coupling rest on a further run, with no atom moved and the spins started along c. All the others leave it out.", "The polarisation is averaged over about 0.1 eV.", "Nearly all the compounds of Am from which the hull is built are copies of like elements' compounds, so a missing competing phase is likelier than usual.", "A partly filled 5f shell has several states in r²SCAN, and a calculation can end in one that is up to 0.1 eV per atom above the lowest, with another gap and another ranking of the magnetic orders. In our tests, r²SCAN's volumes for metals with moments on americium ran from 4 to 15% too large. In our tests against measurement, r²SCAN bound trivalent americium too weakly, by about 0.8 eV for each Am atom, and tetravalent by 0.4. So it can make americium divalent where it really isn't.", "The moments on americium are the spins alone, without the orbital moment. In trivalent americium, the usual kind, the orbital moment cancels the spin, so americium may really have no moment.", "r²SCAN+rVV10 can give a metal moments that are too large, or that the real one lacks, and can choose the wrong order."], "caution": "Some of these results are doubtful; see the notes after them.", "values": {"magnetic_order": "ferromagnetic", "kind_of_order_is_decided_in_this_method": false, "net_moment_μB_per_formula_unit": 6.0, "magnetisation_T": 0.43, "site_moments_μB": {"Am": 6.23, "Te": -0.17}, "spin_polarisation_at_fermi_level_percent": 100, "whole_band_gap_of_the_insulating_spin_eV": 2.42, "with_spin_orbit": {"sizes_of_spin_moments_μB": {"Am": 6.01, "Te": 0.14}, "net_spin_moment_μB_per_formula_unit": 5.89}, "without_it_on_the_same_k_points": {"sizes_of_spin_moments_μB": {"Am": 6.23, "Te": 0.17}, "net_spin_moment_μB_per_formula_unit": 6.0}, "list_of_orders": [{"order": "parallel spins", "energy_meV_per_magnetic_atom": 0}, {"order": "spins opposed in none of the Am–Am pairs at 4.63 Å and all at 9.19 Å", "energy_meV_per_magnetic_atom": 0.6}, {"order": "spins opposed in 1/3 of the Am–Am pairs at 4.63 Å and 1/6 at 9.19 Å", "energy_meV_per_magnetic_atom": 41}, {"order": "spins opposed in 2/3 of the Am–Am pairs at 4.63 Å and 1/3 at 9.19 Å", "energy_meV_per_magnetic_atom": 79}]}, "structure": {"cell": {"a": 4.645, "c": 26.256}, "sites": [["Cs", "3a", 0, 0, 0], ["Am", "3b", 0, 0, 0.5], ["Te", "6c", 0, 0, 0.2303]], "relaxed_in": "r²SCAN+rVV10", "starting_structure": "a guess, made by putting other elements into another crystal's structure, with its cell estimated from like compounds, by learned potentials and a fit to DFT's volumes"}, "ground_state": {"method": "r²SCAN+rVV10", "program": "dft", "energy_above_hull_meV_per_atom": 12}, "notes_on_the_results": {"notes": ["By their coarse meshes of k-points, the list's energies can be several meV off.", "The magnetic order is undecided, since the lowest states are too close to rank with confidence. One of them has opposed spins and no net moment, and the values are for another.", "This is the lowest state found from nine collinear starts. The list's distances and energies, per Am, are from rougher runs with fewer k-points, on the structure relaxed from parallel spins. With the two compared states relaxed and with the full k-points, the best other state lies 0.6 meV per Am higher. The list leaves out further states, from +79 up.", "It is a half-metal, with its gap in the minority spin. DFT can miss strong correlation in the 5f bands of americium, so the real states at the Fermi level may be quite different."]}}